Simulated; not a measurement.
{"formula": "Eu2DyNbO6", "space_group": "I4/m", "property": "band gap", "method": {"name": "HSE06, without phonons or spin–orbit coupling", "program": "our DFT code", "known_error": "In our tests on three rock-salt chalcogenides of divalent europium, HSE06's gap was 1 to 1.5 eV narrower than the measured one, and we have no test on its other compounds."}, "notes": ["With divalent europium this gap depends on the code: VASP's is usually about 0.3 eV narrower than our DFT code's.", "Real 4f levels can lie within the gap, and absorb light below it.", "HSE06 with spin–orbit coupling isn't set up here for magnets.", "The remaining notes are on the crystal's structure and ground state.", "Dy is calculated as trivalent, with its 4f electrons held in the core, so their moment and levels are left out. Its PAW file is pslibrary's, regenerated with an added f projector that was set by agreement with VASP.", "r²SCAN can make the volume of a compound of divalent Eu 5% too small.", "r²SCAN puts europium's filled 4f states too high, so the real gap may be much wider than r²SCAN's.", "r²SCAN can choose the wrong magnetic order, or give one to a crystal that really has none."], "caution": "The crystal's structure or ground state is in some doubt; see the notes after the results.", "values": {"band_gap_eV": 1.83, "gap_type": "direct", "valence_top_at": "Γ", "conduction_bottom_at": "Γ", "least_direct_gap_eV": 1.83, "band_gap_with_spin_orbit_eV": null}, "structure": {"cell": {"a": 5.762, "c": 8.41}, "sites": [["Eu", "4d", 0, 0.5, 0.25], ["Dy", "2a", 0, 0, 0], ["Nb", "2b", 0, 0, 0.5], ["O", "4e", 0, 0, 0.2624], ["O", "8h", 0.1954, 0.3346, 0]], "relaxed_in": "r²SCAN", "starting_structure": "a calculated one from the Open Quantum Materials Database"}, "ground_state": {"method": "r²SCAN", "program": "our DFT code", "energy_above_hull_meV_per_atom": 23, "band_gap_eV": 0.32, "magnetic_order_without_the_4f_moments_of_Dy": "ferromagnetic"}, "notes_on_the_results": {"notes": ["Both edges belong to the majority spin.", "The remaining notes are on the crystal's structure and ground state.", "Going by its formulas, the lowest mixture of competing phases holds more trivalent Eu than the crystal does. r²SCAN binds that ion too weakly, and so puts the crystal too low against that mixture."]}, "run_times": {"this_property": ["Our DFT code, HSE06 single point (10 atoms, 4×4×4 k-mesh, spin-polarised): 47 s on 16 vCPUs (Intel Xeon)."]}}